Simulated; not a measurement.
{"formula": "V3Mn2Fe", "space_group": "P4/mmm", "property": "orbital make-up of the electronic states", "method": {"name": "r²SCAN, with Löwdin's projections of the states", "program": "our DFT code", "known_error": "In our tests on 61 crystals, our DFT code and VASP agreed within 0.05 eV on a centre and 1 point on a share nine times in ten, but another choice of orbitals often changes a share by 10 to 60% of itself, and typically moves a centre by 0.1 eV, or by 0.3 for an early metal's d and 0.7 for a metal's p."}, "notes": ["Our DFT code projects the states on free atoms' orbitals, made orthogonal by Löwdin's method, and our own script averages over energy, so counts and shares are approximate.", "A shell's centre is the mean energy of the middle 80% of its filled states, over all its element's atoms, and its marks are the means around their 10% and 90% points. Its count includes its share of the bonds, so a formally empty shell has one too.", "Energies are from the Fermi level, and states are counted down to −12 eV, or −17 for V 3d. A shell may have gaps between its marks, so its centre is a mean and needn't be a level. Weight in a distant band can pull a mark far out, and the centre too.", "Densities of states are of both spins, and are converged to about 5%, except beside narrow peaks and in dips. Those at the Fermi level are averaged over about 0.1 eV, so beside a steep edge they take in its tail.", "The rest of the states lies in shells that aren't named, such as most elements' outer s, or in no orbital, as between the atoms. Most metals' empty p shells aren't projected on, so their neighbours' counts and shares take in part of that weight.", "The remaining notes are on the crystal's structure and ground state.", "r²SCAN puts the magnetic metals Cr, Fe and Co too low in energy beside many of their compounds, so one that has been made can seem unstable, most of all where that element is among its competing phases.", "r²SCAN can give a metal moments that are too large, or that the real one lacks, and can choose the wrong order.", "r²SCAN's large moments on V made several metals' volumes over 5% too large in our tests."], "structure": {"cell": {"a": 2.977, "c": 8.978}, "sites": [["V", "1a", 0, 0, 0], ["V", "2g", 0, 0, 0.3364], ["Mn", "2h", 0.5, 0.5, 0.1661], ["Fe", "1d", 0.5, 0.5, 0.5]], "relaxed_in": "r²SCAN", "starting_structure": "a calculated one from the Alexandria database"}, "values": {"filled_shells": {"V 3d": {"electrons_per_atom": 3.9, "centre_eV": -2.05, "lower_mark_eV": -3.8, "upper_mark_eV": -0.6}, "Mn 3d": {"electrons_per_atom": 5.8, "centre_eV": -2.56, "lower_mark_eV": -3.8, "upper_mark_eV": -1.1}, "Fe 3d": {"electrons_per_atom": 6.7, "centre_eV": -3.17, "lower_mark_eV": -4.4, "upper_mark_eV": -1.4}}, "states_at_the_fermi_level_per_eV_per_atom": 0.52, "mean_states_per_eV_per_atom_in_ranges_from_the_fermi_level": {"−1.5 to 0 eV": 0.94, "−0.3 to 0 eV": 0.6, "0 to 0.3 eV": 0.39, "0 to 1.5 eV": 0.98}, "shares_at_the_fermi_level_percent": {"V 3d": 55, "Mn 3d": 19, "Fe 3d": 6, "the rest": 20}, "states_at_the_fermi_level_per_eV_per_atom_of_its_element": {"V 3d": 0.58, "Mn 3d": 0.3, "Fe 3d": 0.18}}, "ground_state": {"method": "r²SCAN", "program": "our DFT code", "energy_above_hull_meV_per_atom": 9, "magnetic_order": "ferrimagnetic"}, "notes_on_the_results": {"notes": ["Within 1.5 eV of the Fermi level the density of states, per eV and atom and averaged over about 0.1 eV, is highest (1.60) at +1.05 eV. Within 1.5 eV of the Fermi level it is lowest (0.37) at +0.20 eV."]}, "run_times": {"this_property": ["Our DFT code, r²SCAN single point with density of states (6 atoms, 576 k-points, 3,872-point k-mesh for the density of states, spin-polarised): 25 s on 16 vCPUs (AMD EPYC)."]}}